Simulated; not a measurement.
{"formula": "Ca2Mg(NO3)6·12H2O", "space_group": "R-3", "property": "electric field gradients and quadrupole couplings", "method": {"name": "r²SCAN+rVV10", "program": "dft", "known_error": "In our tests on 74 crystals, 83 quadrupole couplings of various elements lay typically 10% from the measured ones, and within 25% four times in five, though small ones can be far off."}, "notes": ["The gradients are for atoms at rest. Vzz is the tensor's principal value of largest size. A coupling is the size of eQVzz/h, for the isotope's tabulated quadrupole moment Q (Stone, IAEA, INDC(NDS)-0833, 2021). A site's number counts its element's sites in the structure's order.", "Our tests had no ²H, and no ¹⁴N in a molecule. Where water or a CH₃, NH₃ or NH₄ group turns, a measured coupling is an average, and can be far smaller.", "The remaining notes are on the crystal's structure and ground state.", "In a crystal of molecules, the gap in r²SCAN+rVV10 was typically 35 to 45% narrower than by G₀W₀ in our tests."], "caution": "Some of these results are doubtful; see the notes after them.", "structure": {"cell": {"a": 10.261, "c": 19.243}, "sites": [["Ca", "6c", 0, 0, 0.2843], ["Mg", "3a", 0, 0, 0], ["N", "18f", 0.0537, 0.4618, 0.882], ["H", "18f", 0.0082, 0.2198, 0.3821], ["H", "18f", 0.0444, 0.5156, 0.6374], ["H", "18f", 0.0769, 0.2175, 0.5955], ["H", "18f", 0.0877, 0.8714, 0.8968], ["O", "18f", 0.026, 0.8463, 0.8073], ["O", "18f", 0.0278, 0.7594, 0.4756], ["O", "18f", 0.0555, 0.5429, 0.9319], ["O", "18f", 0.0801, 0.8705, 0.6362], ["O", "18f", 0.0846, 0.1971, 0.9432]], "relaxed_in": "r²SCAN+rVV10", "starting_structure": "a calculated one from the Materials Cloud three-dimensional crystals database, as copied in the data set Massive Atomic Diversity"}, "values": {"sites": {"Ca": {"Vzz_1e21_V_per_m2": -0.76, "asymmetry": 0.0, "isotope": "43Ca", "quadrupole_coupling_size_MHz": 0.745, "highest_NQR_line_MHz": 0.16}, "Mg": {"Vzz_1e21_V_per_m2": 0.73, "asymmetry": 0.0, "isotope": "25Mg", "quadrupole_coupling_size_MHz": 3.53, "highest_NQR_line_MHz": 1.06}, "N": {"Vzz_1e21_V_per_m2": 0.43, "asymmetry": 0.84, "Vzz_axis": "at 83° to its shortest bond (to O)", "isotope": "14N", "quadrupole_coupling_size_MHz": 0.212, "highest_NQR_line_MHz": 0.203}, "H1": {"Vzz_1e21_V_per_m2": 3.39, "asymmetry": 0.11, "isotope": "2H", "quadrupole_coupling_size_MHz": 0.235, "highest_NQR_line_MHz": 0.182}, "H2": {"Vzz_1e21_V_per_m2": 3.61, "asymmetry": 0.12, "isotope": "2H", "quadrupole_coupling_size_MHz": 0.249, "highest_NQR_line_MHz": 0.194}, "H3": {"Vzz_1e21_V_per_m2": 3.58, "asymmetry": 0.12, "isotope": "2H", "quadrupole_coupling_size_MHz": 0.248, "highest_NQR_line_MHz": 0.193}, "H4": {"Vzz_1e21_V_per_m2": 3.64, "asymmetry": 0.12, "isotope": "2H", "quadrupole_coupling_size_MHz": 0.251, "highest_NQR_line_MHz": 0.196}, "O1": {"Vzz_1e21_V_per_m2": 21.6, "asymmetry": 0.7, "isotope": "17O", "quadrupole_coupling_size_MHz": 13.4, "highest_NQR_line_MHz": 3.72}, "O2": {"Vzz_1e21_V_per_m2": 20.5, "asymmetry": 0.99, "isotope": "17O", "quadrupole_coupling_size_MHz": 12.7, "highest_NQR_line_MHz": 3.36}, "O3": {"Vzz_1e21_V_per_m2": 21.6, "asymmetry": 0.65, "isotope": "17O", "quadrupole_coupling_size_MHz": 13.4, "highest_NQR_line_MHz": 3.75}, "O4": {"Vzz_1e21_V_per_m2": -12.8, "asymmetry": 0.82, "isotope": "17O", "quadrupole_coupling_size_MHz": 7.92, "highest_NQR_line_MHz": 2.16}, "O5": {"Vzz_1e21_V_per_m2": -14.3, "asymmetry": 0.76, "isotope": "17O", "quadrupole_coupling_size_MHz": 8.84, "highest_NQR_line_MHz": 2.43}}}, "ground_state": {"method": "r²SCAN+rVV10", "program": "dft", "energy_above_hull_meV_per_atom": 0, "magnetic_order": "none"}, "notes_on_the_results": {"notes": ["By Löwdin's projections, N's p orbital along the axis of Vzz holds 0.99 electrons, and the two across it 1.07 each on average. These counts move charge from anions to cations, so they compare only between sites with like neighbours, and to about 0.03 electron. In our tests an imbalance of under 0.2 electron followed the gradient poorly.", "Where the asymmetry is near 1, Vzz's sign and axis say little."]}, "run_times": {"this_property": ["r²SCAN+rVV10 single point with electric field gradients (63 atoms, 81 k-points): 28 s on 16 vCPUs (Intel Xeon).", "r²SCAN+rVV10 single point (63 atoms, 81 k-points): 27 s on 16 vCPUs (AMD EPYC).", "Together these used 15 vCPU-minutes."]}}